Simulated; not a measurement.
{"step": "Ti(NH)* → TiN* + H*", "face": "TiN(100)", "about": "Part of a network of reactions for the thermal atomic layer deposition of TiN on itself. The slab was cut from the crystal at rev-vdW-DF2's lattice (a = 4.230 Å), and is 6.4 Å thick, with its lowest 50% of atoms held and N and Ti outermost. In rev-vdW-DF2 it had the lowest surface energy of 6 endings with the film's own formula, of 6 low-index faces that aren't polar, each in its smallest cell. In rev-vdW-DF2's tests of this slab with Cl, CO and an adatom, a finer k-mesh than the energies' moved an energy of adsorption by up to 0.03 eV (1.4%), a wider cell (where the site was the same) by 0.010 eV (0.5%), and more held layers by 0.12 eV (6.2%), where the percentages are of those energies' mean size. Its low work function can bring the program's warning of density in the vacuum, but 7.5 Å more vacuum moved the energies of NH₃, NH₂ and Br by under 0.001 eV (0.1% of their binding). Vibrations are taken on a rigid slab, so by the reduced mass the stretch of a bond to one of its N, other than H's, can be a quarter or more too low.", "method": "Plane-wave PAW DFT in our DFT code. rev-vdW-DF2 made the structures and vibrations, from starts that learned potentials proposed, and r²SCAN+rVV10, optB88-vdW and RPBE are single points on those structures. optB88-vdW is close kin to rev-vdW-DF2, so their agreement shows little, and RPBE has no dispersion, so it binds large fragments too weakly. A star marks what is adsorbed. Each fragment is alone in its cell on a clean face, where a film that grows is crowded and rough. Energies are electronic, with no zero-point energy unless they say so. The slab is Ti48N48, with its lowest 48 atoms held, in a cell of 1.07 nm² by 22.5 Å, with a dipole correction. Its k-mesh is 2×2 shifted for structures and 3×3 for energies, which are extrapolated from a Gaussian smearing of 0.2 eV. Each energy had a search for lower electronic states. rev-vdW-DF2's also tested for a magnet, and the other methods have spin only where it found one. Wavenumbers are with the slab held still, so by the reduced mass the stretch of a bond to one of its atoms is too low, by up to about half where that atom is much the lighter. Reactants and products are each at their lowest found, and apart, from runs that aren't among those timed here. Atoms count as bonded within 1.22 times the sum of their covalent radii plus 0.1 Å, and hollows of different stacking aren't told apart.", "search": "The learned potential PET-MAD began 18 scans and 40 guesses with the bonds half made, and refined the lowest, which it also tried at 24 other places. Another learned potential climbed from 32 copies of the lowest tops. DFT tried 2 of the lowest paths, and a lower one may exist. Moves between sites and conformers are taken to be faster than the step. One calculator jumped between all these structures, which is the likely cause of any warning on its trajectory's energy.", "known_errors": ["Against 15 barriers of small molecules on Ru, Rh, Ir and NiAl, derived from measurements (three are those of functionals that match molecular beams, one of them RPBE), the mean absolute error was 0.41 eV (46% of the mean size) in rev-vdW-DF2, 0.50 (55%) in r²SCAN+rVV10, 0.35 (39%) in optB88-vdW and 0.16 (18%) in RPBE. On average rev-vdW-DF2 put the 7 from the gas 0.56 eV (77%) too low, the 5 splittings on the surface 0.29 eV (31%) too low and the 3 recombinations 0.28 eV (22%) too high. In rev-vdW-DF2, 29 differences between them of over 0.2 eV (0.87 on average) were 58% off, and 86% had the right sign. So rev-vdW-DF2 missed our pass mark (0.2 eV and 25%, with differences under 50% off and 85% right in sign). RPBE met it. Trends between faces are barely tested. No measured case had a halogen, a precursor or a large ligand, or was on Mo or a silicide.", "In all 26 whole reactions that were checked against tabulated enthalpies (of metal halides, carbonyls and RuO₄), all four methods put the way from the gaseous precursor to the film too far uphill, by a mean 1.6 to 1.9 eV a molecule (47% to 57% of the mean size). Their spread doesn't show this error, and how it's shared among the steps is unknown.", "A random 162 steps were searched again on PET-MAD alone, about three times as hard and from another seed. In rev-vdW-DF2 its top was over 0.1 eV lower (about 14% of a typical barrier) in 24, and that much higher in 11. Only 10 of the lower ones were converged saddles that lead to the products, and those were at most 0.5 eV lower.", "As a test of the program alone, VASP made r²SCAN+rVV10 single points on the same structures for 1099 steps of smaller fragments without spin. Its barriers differed from our DFT code's by a mean 0.004 eV (0.6% of their mean size), and by at most 0.03."], "outcome": "The top is a saddle that was converged on DFT's forces, with a negative curvature along its mode. DFT relaxations from its two sides gave the structures before and after it. Those could stop at 0.05 eV/Å, so either may be a shelf and no true minimum.", "top_above_the_reactants_eV": {"rev-vdW-DF2": 0.74, "r²SCAN+rVV10": 0.75, "optB88-vdW": 0.77, "RPBE": 0.77, "range": "0.03 eV, 4% of their mean size (0.03 eV without RPBE)"}, "reaction_energy_eV": {"rev-vdW-DF2": 0.61, "r²SCAN+rVV10": 0.46, "optB88-vdW": 0.5, "RPBE": 0.54, "range": "0.15 eV, 28% of their mean size (0.15 eV without RPBE)", "signs": "agree"}, "rates": {"about": "By transition-state theory, at kT/h over the highest in free energy of the top and the two sides, with no tunnelling, diffusion or count of equivalent paths. Where two fragments meet, a constant is per site, and is to be multiplied by both coverages. The adsorbate's atoms vibrate harmonically on a rigid slab, with imaginary modes and those under 50 cm⁻¹ raised to that, which understates the entropy of what is loosely bound.", "°C": [200, 300, 400], "forward": {"rev-vdW-DF2_zero_point_change_to_the_top_eV": -0.08, "rev-vdW-DF2_prefactor_over_the_top_at_300_°C_per_s": "1.2e+12", "log10_rate_constant_per_s": {"rev-vdW-DF2": [5.1, 6.3, 7.1], "r²SCAN+rVV10": [5.0, 6.2, 7.1], "optB88-vdW": [4.8, 6.1, 7.0], "RPBE": [4.8, 6.0, 6.9], "range": [0.3, 0.3, 0.2], "range_without_RPBE": [0.3, 0.2, 0.1]}}, "backward": {"rev-vdW-DF2_zero_point_change_to_the_top_eV": -0.01, "rev-vdW-DF2_prefactor_over_the_top_at_300_°C_per_s": "4.9e+12", "log10_rate_constant_per_s": {"rev-vdW-DF2": [11.3, 11.5, 11.7], "r²SCAN+rVV10": [9.7, 10.2, 10.6], "optB88-vdW": [9.9, 10.4, 10.8], "RPBE": [10.2, 10.7, 11.0], "range": [1.6, 1.3, 1.1], "range_without_RPBE": [1.6, 1.3, 1.1]}}}, "in_rev-vdW-DF2": {"apart": {"Ti(NH)*": "Ti to 1 N and 4 Ti; N to 1 Ti", "TiN*": "Ti to 1 N and 4 Ti; N to 1 Ti", "H*": "H to 1 Ti"}, "along_the_path": {"before": {"eV_against_the_top_on_the_structures_mesh": -0.74, "parting_N2–H3_Å": 1.02, "bonded": "Ti to 1 N and 4 Ti; N to 1 Ti"}, "top": {"eV_against_the_top_on_the_structures_mesh": 0.0, "parting_N2–H3_Å": 1.45, "bonded": "Ti to 1 N and 4 Ti; N to 1 Ti"}, "after": {"eV_against_the_top_on_the_structures_mesh": -1.16, "parting_N2–H3_Å": 2.74, "bonded": "Ti to 1 N and 4 Ti; N to 1 Ti; H to 1 Ti"}}, "at_the_top": {"bonds_to_the_slab_Å": {"Ti1–N(s)": [1.93], "Ti1–Ti(s)": [2.83, 2.92, 3.06, 3.07], "N2–Ti(s)": [2.01]}, "own_bonds_Å": {"Ti1–N2": 1.75, "Ti1–H3": 1.77}, "bader_charge_e": -0.13, "bader_charges_e": {"Ti1": 1.13, "N2": -1.12, "H3": -0.14}, "work_function_eV": {"clean": 3.17, "with_it": 3.37}, "d_band_centre_of_the_bonded_atoms_when_clean_eV": 0.79, "largest_move_of_a_slab_atom_Å": 0.25, "wavenumbers_cm-1": "1241i 122 172 235 309 464 712 836 1606", "structure_Å": "Ti1 0.00 0.00 1.94; N2 0.20 -1.73 2.04; H3 -1.18 -1.31 1.92; Ti(s) -0.36 2.24 -0.14; Ti(s) 2.22 0.50 -0.11; Ti(s) -2.09 -0.36 -0.06; Ti(s) 0.50 -2.08 0.08; N(s) 0.07 0.10 0.01"}}, "run_times": ["a search for a fragment's poses with the learned potential PET-MAD (99 atoms): 201 s on 16 vCPUs (Intel Xeon).", "a search for a step's saddles with the learned potential PET-MAD (99 atoms): 914 s on 16 vCPUs (Intel Xeon).", "rev-vdW-DF2 search for a saddle and its ends in our DFT code, with the learned potential PET-MAD choosing the steps (99 atoms): 592 s on 16 vCPUs (AMD EPYC).", "rev-vdW-DF2 relaxation of a slab in our DFT code (96 atoms): 72 s on 16 vCPUs (Intel Xeon).", "rev-vdW-DF2 single point on a slab in our DFT code, with a search for lower electronic states, 3 runs (96 to 99 atoms): 50 to 517 s each on 16 vCPUs (AMD EPYC, Intel Xeon).", "r²SCAN+rVV10 single point on a slab in our DFT code, with a search for lower electronic states, 2 runs (96 to 99 atoms): 131 to 165 s each on 16 vCPUs (AMD EPYC).", "optB88-vdW single point on a slab in our DFT code, with a search for lower electronic states, 2 runs (96 to 99 atoms): 44 to 105 s each on 16 vCPUs (AMD EPYC, Intel Xeon).", "RPBE single point on a slab in our DFT code, with a search for lower electronic states, 2 runs (96 to 99 atoms): 47 to 64 s each on 16 vCPUs (AMD EPYC, Intel Xeon).", "searches for saddles and their ends with a learned potential, and not DFT (99 atoms): 20 s on one shared H100.", "rev-vdW-DF2 force constants of an adsorbate by finite differences in our DFT code (99 atoms): 584 s on 16 vCPUs (Intel Xeon)."]}